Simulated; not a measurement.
{"guest": "Al", "face": "W(110)", "about": "Al in place of W, from the face inwards. That bears on whether it gathers at the face of a growing film of W, or is buried in it.", "method": "Plane-wave PAW DFT in VASP 6.6.1, with its usual datasets at 450 eV. rev-vdW-DF2 made the structures, from the proposals of the learned potential PET-MAD. RPBE, BEEF-vdW and r²SCAN+rVV10 are single points on those, with all lengths scaled to each one's own lattice. The face is an ideal one, in a small cell with no other defect, and energies are electronic unless they say otherwise. The slab is W48, 11.1 Å thick with its lowest 16 atoms held, in a cell of 0.57 nm² by 24.7 Å. Its k-mesh is 3×3 for structures and 5×5 for energies, which are extrapolated from a Gaussian smearing of 0.2 eV, and have a dipole correction. The slab's runs have no spin, and each state was tested for a magnet from one start in rev-vdW-DF2. Against rev-vdW-DF2's, lengths are +0.8% in RPBE, +0.5% in BEEF-vdW, -0.1% in r²SCAN+rVV10. The guest is counted from solid Al, and the atom that it replaces from solid W.", "search": "One W atom was replaced in each of 3 of its planes. At each site, PET-MAD relaxed 32 starts up to 1.5 Å off the site, and DFT the lowest one or two that stayed within 2.4 Å of it and left the other atoms on theirs. Any structure in which whole planes of the film had slid was set aside, even if lower, since these values are for the unfaulted film. The guest may be lower between the atoms, on top of the face, or where a neighbour has filled the site, none of which is sought here, and nor is any barrier.", "known_errors": ["Our check against measurements, mostly quoted ones, had only lone atoms in pure metals, with no halogen and only two on a lattice site. It added the interstitials' zero-point energies. For the deepest H's energy against the enthalpy of solution in the bulk, in 14 cases (H), rev-vdW-DF2 was off by a mean 0.11 eV (24% of their mean size), and by 21% in the changes between them, which met our mark. The first figure is 42% in RPBE, 52% in BEEF-vdW and 23% in r²SCAN+rVV10. For the face's state against the deepest, beside the enthalpy of segregation, in 15 cases (C, S, Si and H), rev-vdW-DF2 was off by a mean 0.29 eV (23% of their mean size), and by 56% in the changes between them, which missed our mark. The first figure is 25% in RPBE, 25% in BEEF-vdW and 30% in r²SCAN+rVV10. Those on a lattice site were off by 0.70 eV (50%) and 0.75 eV (79%), against measurements that we had marked beforehand as weak.", "In random samples, the differences between a case's states and tops moved by a mean 0.01 eV (1% of their mean size) and at most 0.10 eV, in 174 cases, with two more k-points each way in rev-vdW-DF2. Lone atoms' formation energies then moved by a mean 0.01 eV (1% of their mean size) and at most 0.14 eV, in 171 cases. The Bader charges' grid wasn't tested.", "Our DFT code, a second code with its own datasets, differed on the energies between states and tops by a mean 0.02 eV (1% of their mean size) and at most 0.14 eV, in 122 cases, and in r²SCAN+rVV10 by a mean 0.02 eV (1% of their mean size) and at most 0.15 eV, in 122 cases. It didn't repeat the formation energies.", "On lattice sites, a larger slab moved those differences in rev-vdW-DF2 by a mean 0.11 eV (13% of their mean size) and at most 0.53 eV, in 18 cases, and the formation energies by a mean 0.09 eV (5% of their mean size) and at most 0.59 eV, in 20 cases.", "Between the atoms, a larger slab moved those differences in rev-vdW-DF2 by a mean 0.08 eV (4% of their mean size) and at most 0.37 eV, in 9 cases, and the formation energies by a mean 0.05 eV (4% of their mean size) and at most 0.20 eV, in 9 cases.", "With three times the starts, on the same potential, 1 of 119 states and 1 of 15 tops were new or over 0.05 eV lower."], "sites": [{"site_under_the_outermost_atoms_Å": 0.0, "the_guest_lies": "in the site", "formation_energy_eV": {"rev-vdW-DF2": -1.06, "RPBE": -0.97, "BEEF-vdW": -1.01, "r²SCAN+rVV10": -1.1, "range": "0.13 eV, 13% of their mean size", "signs": "agree"}, "energy_over_that_at_4.4_Å_eV": {"rev-vdW-DF2": -1.14, "RPBE": -1.03, "BEEF-vdW": -1.09, "r²SCAN+rVV10": -1.16, "range": "0.13 eV, 12% of their mean size", "signs": "agree"}, "in_rev-vdW-DF2": {"move_off_the_site_Å": 0.22, "height_over_the_clean_face's_outermost_atoms_Å": 0.22, "nearest_neighbours_Å": {"W": [2.8, 2.8, 2.8, 2.8, 2.88, 2.88, 3.13, 3.13, 3.24, 3.24]}, "bader_charge_e": 0.77, "largest_move_of_a_film_atom_Å": 0.05, "it_and_its_neighbours_Å": "Al 0.00 0.00 0.22; W 0.03 2.79 -0.02; W -2.62 -0.95 -0.02; W -0.03 -2.79 -0.02; W 2.62 0.96 -0.02; W -1.30 0.92 -2.19; W 1.30 -0.92 -2.19; W -2.55 1.80 0.00; W 2.55 -1.80 0.00; W -1.28 -1.80 -2.15; W 1.28 1.80 -2.15"}}, {"site_under_the_outermost_atoms_Å": 2.2, "the_guest_lies": "in the site", "formation_energy_eV": {"rev-vdW-DF2": 0.21, "RPBE": 0.21, "BEEF-vdW": 0.2, "r²SCAN+rVV10": 0.21, "range": "0.01 eV, 5% of their mean size", "signs": "agree"}, "energy_over_that_at_4.4_Å_eV": {"rev-vdW-DF2": 0.13, "RPBE": 0.14, "BEEF-vdW": 0.13, "r²SCAN+rVV10": 0.15, "range": "0.02 eV, 15% of their mean size", "signs": "agree"}, "in_rev-vdW-DF2": {"move_off_the_site_Å": 0.01, "height_over_the_clean_face's_outermost_atoms_Å": -2.17, "nearest_neighbours_Å": {"W": [2.74, 2.75, 2.77, 2.77, 2.77, 2.77, 2.77, 2.77, 3.04, 3.05, 3.15, 3.15, 3.15, 3.15]}, "bader_charge_e": 1.49, "largest_move_of_a_film_atom_Å": 0.08, "it_and_its_neighbours_Å": "Al 0.00 0.00 -2.17; W 1.35 -0.95 0.02; W -1.35 0.95 0.02; W 2.61 0.93 -2.17; W 1.30 -0.92 -4.44; W 0.00 2.77 -2.17; W -0.01 -2.77 -2.17; W -1.30 0.92 -4.44; W -2.61 -0.93 -2.17; W 1.27 1.80 -0.07; W -1.28 -1.80 -0.07; W 2.57 -1.82 -2.17; W -2.57 1.82 -2.17; W 1.28 1.82 -4.40; W -1.29 -1.82 -4.40"}}, {"site_under_the_outermost_atoms_Å": 4.4, "the_guest_lies": "in the site", "formation_energy_eV": {"rev-vdW-DF2": 0.08, "RPBE": 0.07, "BEEF-vdW": 0.08, "r²SCAN+rVV10": 0.06, "range": "0.02 eV, of values near zero", "signs": "agree"}, "in_rev-vdW-DF2": {"move_off_the_site_Å": 0.03, "height_over_the_clean_face's_outermost_atoms_Å": -4.45, "nearest_neighbours_Å": {"W": [2.75, 2.75, 2.77, 2.77, 2.77, 2.77, 2.79, 2.79, 3.11, 3.11, 3.15, 3.15, 3.16, 3.16]}, "bader_charge_e": 1.4, "largest_move_of_a_film_atom_Å": 0.05, "it_and_its_neighbours_Å": "Al 0.00 0.00 -4.45; W 1.31 -0.93 -6.68; W -1.31 0.93 -6.68; W 2.61 0.93 -4.43; W -0.01 -2.77 -4.43; W 0.01 2.77 -4.43; W -2.61 -0.93 -4.43; W 1.31 -0.92 -2.17; W -1.31 0.92 -2.17; W -1.28 -1.81 -6.64; W 1.28 1.81 -6.64; W 2.58 -1.82 -4.43; W -2.58 1.82 -4.43; W -1.28 -1.81 -2.21; W 1.28 1.81 -2.21"}}], "run_times": ["rev-vdW-DF2 single points on a crystal at several volumes in VASP, 2 runs (1 atoms): 364 to 403 s each on 16 vCPUs (AMD EPYC).", "RPBE single points on a crystal at several volumes in VASP, 2 runs (1 atoms): 19 to 21 s each on 16 vCPUs (AMD EPYC).", "BEEF-vdW single points on a crystal at several volumes in VASP, 2 runs (1 atoms): 228 to 347 s each on 16 vCPUs (AMD EPYC, Intel Xeon).", "r²SCAN+rVV10 single points on a crystal at several volumes in VASP, 2 runs (1 atoms): 94 to 100 s each on 16 vCPUs (AMD EPYC).", "a search with the learned potential PET-MAD, 4 runs (48 atoms): 28 to 54 s each on 16 vCPUs (AMD EPYC, Intel Xeon).", "rev-vdW-DF2 relaxation of a slab in VASP, with the learned potential PET-MAD choosing the steps, 5 runs (48 atoms): 517 to 833 s each on 16 vCPUs (AMD EPYC).", "rev-vdW-DF2 single point on a slab in VASP, with Bader's charges by critic2, 4 runs (48 atoms): 610 to 1,009 s each on 16 vCPUs (AMD EPYC, Intel Xeon).", "RPBE, BEEF-vdW and r²SCAN+rVV10 single points on a slab in VASP, 4 runs (48 atoms): 2,260 to 5,251 s each on 16 vCPUs (AMD EPYC).", "rev-vdW-DF2 test for spin in VASP, 4 runs (48 atoms): 1,117 to 1,404 s each on 16 vCPUs (AMD EPYC)."]}